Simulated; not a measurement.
{"material": "amorphous Al₄₆La₂₄Y₁₉B₁₁ oxynitride with 41% N", "family": "silicate glasses and oxynitrides", "design": {"base": "Al", "second": "B", "second_percent": 11, "third": "Y", "third_percent": 19, "fourth": "La", "fourth_percent": 24, "nitrogen": 41}, "nominal_atomic_percent": {"Al": 20.49, "B": 4.9, "La": 10.69, "N": 22.74, "O": 32.72, "Y": 8.46}, "method": "One cell of this glass, which learned potentials quenched from the melt and DFT then relaxed. One cell's values scatter about the glass's. Springs kept the hot anions from pairing. So fast a quench leaves more disorder than a real glass has, and the composition may really crystallise or unmix. VASP then calculated the cells in r²SCAN+rVV10 at one k-point, without spin. A cell counts as relaxed if no force is over 0.15 eV/Å. A learned potential proposes how the ions follow a strain or a field, and directions in which it slides are pinned. That can leave one cell's modulus a fifth too high. The moduli are Voigt's averages, an upper bound. Neighbours are counted within 1.32 times the cation's usual distance to its three nearest anions, and their means are over the cations. The mean bond length averages each kind of bond's median. The formation energy is from the elements' crystals and molecules, whose runs had their own cutoff and k-meshes, with no correction. The electrons' responses are plain r²SCAN's. The spectrum is of independent electrons on a finer mesh, with the empty bands raised by HSE06's shift. Tauc's line is fitted where α is 30,000 to 200,000 per cm, and no gap is given where it ends well below the cells' lowest transitions. The index is at 633 nm, from ε∞ in a finite field, with that spectrum's dispersion.", "check_against_measurements": {"summary": "Against measurements on dense films and bulk glasses of oxides and oxynitrides, this method's mean error, and its root-mean-square error in a change, were: density 1% low and 5% (45 cases); Young's modulus 18% low and 21% (29 cases); index 1% high and 3% (34 cases); dielectric constant κ 3% low and 37% (76 cases); Tauc gap 13% low and 23% (31 cases, and 1 with no value). Over amorphous materials of all sorts, they were 1% high and 2% for 50 bond lengths, and 1% high and 13% for 53 coordination numbers. No formation energy or thermal conductivity was compared.", "properties": {"density": {"bar": "met", "least_change_taken_as_resolved": "12%"}, "Young's modulus": {"bar": "missed, with an error in a change of 21% (23% among films), against a bar of 11% and 64% for predicting no change", "least_change_taken_as_resolved": "26%"}, "refractive index": {"bar": "missed, with an error in a change of 4.1% among films, against a bar of 3.5% and 19% for predicting no change", "least_change_taken_as_resolved": "7%"}, "dielectric constant κ": {"bar": "missed, with an error in a change of 37% (45% among films), against a bar of 15% and 90% for predicting no change", "least_change_taken_as_resolved": "57%"}, "Tauc gap": {"bar": "missed, with an error in a change of 23%, against a bar of 9% and 39% for predicting no change", "least_change_taken_as_resolved": "26%"}, "mean bond length": {"bar": "missed, with an error in a change of 2.7% among films, against a bar of 2% and 22% for predicting no change", "least_change_taken_as_resolved": "4%"}, "mean coordination number": {"bar": "missed, with an error in a change of 13% (15% among films), against a bar of 10% and 69% for predicting no change", "least_change_taken_as_resolved": "17%"}}}, "caution": "Some of these results are doubtful; see the notes after them.", "atoms_in_the_cell": {"Al": 21, "B": 5, "La": 11, "N": 23, "O": 33, "Y": 8}, "density_g_per_cm3": 4.356, "youngs_modulus_gpa": 96.961, "mean_coordination": 4.822, "mean_bond_length_angstrom": 2.136, "formation_energy_ev_per_atom": -2.531, "static_dielectric_constant": 14.729, "refractive_index": 2.034, "tauc_gap_ev": 3.8, "bulk_modulus_gpa": 73.039, "shear_modulus_gpa": 37.913, "electronic_dielectric_constant": 3.975, "hse06_gap_between_levels_at_gamma_ev": 3.632, "failures": [], "structure_from_the_learned_potential": {"cubic_cell_side_angstrom": 11.258, "positions_angstrom": {"Al": [[1.543, 8.304, 3.943], [7.31, 6.768, 3.725], [0.114, 5.629, 5.62], [9.406, 5.153, 8.494], [10.144, 8.472, 3.339], [2.458, 0.95, 7.12], [7.314, 9.758, 3.963], [2.989, 9.531, 9.367], [4.221, 2.116, 9.406], [4.629, 3.654, 0.574], [0.873, 5.819, 0.044], [3.69, 9.428, 1.418], [6.996, 4.02, 2.332], [8.694, 5.022, 5.983], [1.744, 3.257, 10.764], [0.409, 10.91, 8.113], [4.791, 4.608, 3.427], [2.032, 3.892, 2.237], [10.721, 0.715, 10.781], [9.195, 3.121, 3.95], [1.725, 9.076, 6.973]], "B": [[5.205, 4.574, 9.765], [2.233, 4.878, 4.836], [9.643, 6.709, 10.238], [5.465, 9.065, 10.51], [6.576, 3.001, 5.093]], "La": [[0.342, 8.925, 0.338], [4.128, 3.855, 6.62], [3.018, 6.358, 8.823], [9.654, 3.486, 0.12], [7.324, 2.552, 8.149], [6.766, 0.619, 0.44], [0.973, 2.259, 4.632], [4.856, 0.879, 4.322], [6.626, 6.867, 8.253], [7.771, 8.292, 0.939], [9.055, 0.164, 5.865]], "N": [[5.953, 2.391, 6.19], [3.016, 1.462, 5.508], [9.939, 1.489, 4.081], [2.3, 10.634, 8.008], [0.812, 4.155, 0.851], [8.83, 3.947, 2.354], [11.21, 7.179, 4.468], [3.424, 2.444, 11.042], [5.979, 3.158, 3.764], [5.236, 3.618, 8.858], [1.324, 4.628, 3.743], [9.092, 9.509, 4.481], [3.634, 5.265, 4.679], [10.171, 5.909, 7.032], [4.988, 5.41, 10.749], [3.744, 4.419, 1.928], [4.738, 6.349, 7.175], [6.741, 9.728, 10.535], [1.608, 4.601, 6.206], [6.165, 5.714, 2.708], [9.103, 1.218, 0.278], [2.542, 8.504, 5.475], [4.697, 8.847, 9.314]], "O": [[8.841, 7.099, 2.842], [5.547, 0.953, 9.392], [6.72, 10.937, 5.122], [7.401, 10.548, 2.306], [0.308, 0.091, 0.966], [6.298, 3.116, 0.894], [8.526, 5.925, 9.904], [8.099, 0.458, 7.922], [0.482, 9.399, 3.051], [2.901, 2.245, 8.233], [0.521, 2.067, 10.258], [6.335, 8.274, 3.912], [9.809, 3.486, 8.857], [0.51, 1.222, 7.178], [4.06, 11.002, 2.054], [2.35, 6.758, 11.118], [10.942, 10.689, 9.648], [0.061, 6.831, 1.262], [7.848, 4.835, 7.583], [7.892, 6.436, 5.353], [9.532, 7.983, 10.57], [1.725, 4.485, 9.516], [10.108, 4.436, 4.877], [9.687, 9.224, 1.651], [2.989, 8.206, 2.524], [5.018, 8.554, 0.583], [10.805, 5.969, 10.047], [11.185, 9.628, 6.952], [1.861, 8.265, 8.622], [2.043, 2.137, 2.603], [7.725, 8.686, 7.431], [7.96, 3.415, 5.261], [2.685, 9.914, 11.17]], "Y": [[0.628, 3.344, 8.039], [9.563, 8.064, 6.29], [6.493, 10.332, 8.361], [4.398, 7.343, 5.228], [9.758, 0.044, 2.332], [4.048, 6.546, 1.275], [10.612, 5.559, 2.815], [2.413, 0.762, 1.038]]}}, "structure_relaxed_by_dft": {"cubic_cell_side_angstrom": 11.224, "positions_angstrom": {"Al": [[1.545, 8.276, 3.933], [7.303, 6.73, 3.696], [0.131, 5.609, 5.581], [9.399, 5.165, 8.504], [10.117, 8.434, 3.314], [2.447, 0.965, 7.105], [7.276, 9.723, 3.997], [2.988, 9.512, 9.337], [4.202, 2.095, 9.372], [4.621, 3.663, 0.554], [0.854, 5.756, 11.18], [3.71, 9.42, 1.411], [6.98, 3.998, 2.333], [8.688, 4.995, 5.99], [1.725, 3.228, 10.737], [0.419, 10.886, 8.105], [4.787, 4.61, 3.4], [2.023, 3.89, 2.23], [10.664, 0.698, 10.742], [9.171, 3.105, 3.968], [1.717, 9.067, 6.95]], "B": [[5.165, 4.567, 9.705], [2.255, 4.899, 4.822], [9.588, 6.718, 10.211], [5.454, 9.031, 10.457], [6.574, 2.98, 5.102]], "La": [[0.351, 8.886, 0.321], [4.138, 3.83, 6.576], [2.979, 6.361, 8.753], [9.596, 3.462, 0.139], [7.33, 2.552, 8.143], [6.7, 0.602, 0.442], [0.98, 2.256, 4.626], [4.863, 0.851, 4.329], [6.567, 6.855, 8.309], [7.735, 8.261, 0.932], [9.153, 0.123, 5.891]], "N": [[5.958, 2.358, 6.197], [3.011, 1.476, 5.496], [9.924, 1.47, 4.105], [2.303, 10.619, 7.983], [0.795, 4.128, 0.857], [8.811, 3.919, 2.367], [11.186, 7.154, 4.436], [3.417, 2.441, 11.01], [5.965, 3.162, 3.788], [5.214, 3.585, 8.829], [1.338, 4.647, 3.737], [9.064, 9.477, 4.461], [3.658, 5.273, 4.668], [10.169, 5.869, 7.01], [4.95, 5.412, 10.686], [3.729, 4.414, 1.915], [4.73, 6.335, 7.168], [6.732, 9.68, 10.479], [1.635, 4.611, 6.197], [6.161, 5.694, 2.672], [9.04, 1.21, 0.26], [2.539, 8.462, 5.474], [4.684, 8.799, 9.267]], "O": [[8.831, 7.074, 2.824], [5.518, 0.923, 9.343], [6.628, 10.813, 5.213], [7.342, 10.55, 2.355], [0.284, 0.09, 0.966], [6.277, 3.101, 0.895], [8.46, 5.914, 9.934], [8.12, 0.467, 7.898], [0.486, 9.349, 3.015], [2.86, 2.269, 8.218], [0.523, 2.034, 10.215], [6.327, 8.228, 3.886], [9.769, 3.477, 8.832], [0.497, 1.228, 7.152], [4.096, 11.008, 2.02], [2.295, 6.772, 11.073], [10.907, 10.629, 9.624], [11.21, 6.761, 1.168], [7.837, 4.851, 7.59], [7.892, 6.395, 5.316], [9.501, 7.997, 10.517], [1.666, 4.511, 9.54], [10.104, 4.401, 4.874], [9.645, 9.197, 1.646], [2.981, 8.208, 2.516], [5.014, 8.525, 0.575], [10.735, 5.961, 9.938], [11.155, 9.627, 6.906], [1.822, 8.275, 8.609], [2.035, 2.14, 2.594], [7.714, 8.631, 7.422], [7.957, 3.402, 5.282], [2.699, 9.896, 11.138]], "Y": [[0.618, 3.366, 8.007], [9.503, 8.009, 6.258], [6.51, 10.312, 8.284], [4.418, 7.332, 5.218], [9.695, 0.038, 2.339], [3.996, 6.541, 1.247], [10.595, 5.529, 2.783], [2.388, 0.763, 1.031]]}}, "notes_on_the_results": {"known_limit": "Over the 6 cells of amorphous Al₄₆La₂₄Y₁₉B₁₁ oxynitride with 41% N, 9 of the 30 B atoms have only two neighbours. The learned potential's fast quench often leaves such atoms, so boron's coordination here, and the properties that depend on it, needn't be a real glass's."}, "run_times": ["melt and quench on the learned potential PET-MAD-S 1.6 (with VASP's single points, to correct its pressure), 6 runs (101 atoms): 5,597 to 9,266 s each on 4 vCPUs (AMD EPYC, Intel Xeon).", "r²SCAN+rVV10 relaxation in VASP, 6 runs (101 atoms): 414 to 1,447 s each on 16 vCPUs (AMD EPYC).", "r²SCAN response to a field in VASP, 4 runs (101 atoms): 1,700 to 3,010 s each on 16 vCPUs (AMD EPYC).", "r²SCAN+rVV10 force constants in VASP, 4 runs (101 atoms): 809 to 1,157 s each on 16 vCPUs (AMD EPYC, Intel Xeon).", "r²SCAN+rVV10 elastic constants in VASP, 6 runs (101 atoms): 821 to 1,356 s each on 16 vCPUs (AMD EPYC, Intel Xeon).", "HSE06 levels in VASP, 4 runs (101 atoms): 262 to 534 s each on 16 vCPUs (AMD EPYC).", "r²SCAN optical spectrum in VASP, 4 runs (101 atoms): 910 to 1,420 s each on 16 vCPUs (AMD EPYC)."]}